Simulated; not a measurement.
{"material": "amorphous SiO₂/largely crystalline HfO₂ with an oxide layer of 50% Lu and 50% Pa", "family": "dipole layers between amorphous silica and largely crystalline hafnia", "design": {"dopant": "Lu", "codopant": "Pa", "share": 50}, "added_cations_1e14_per_cm2": {"Lu": 3.63, "Pa": 3.63}, "method": "Learned potentials made this structure. NEP89 quenched the two films, and PET-MAD relaxed them, and then, with every mass set to 25 u, melted the middle of the stack at 5000 K, held it at 3200 K for 4.5 ps, cooled it to 1400 K in 9 ps and then to 100 K, and relaxed it. r²SCAN at 500 eV (PAW, Γ point, dipole correction) then relaxed it for up to 12 steps, towards 0.12 eV/Å. Atoms tagged 0 stayed where the potentials put them, and those tagged 2 moved as one body. The undoped stacks' and crystalline oxides' values were calculated beforehand in the DFT code, with the same PAW files. A threshold shift is the vacuum step of a blank, which is the same stack with a layer of HfO₂, less this stack's.", "check_against_measurements": "This method missed its check: for six elements, differences between mean shifts were 0.32 V off, where 0.25 was allowed and predicting no change gives 0.44. That supports a large change's direction, and not its size. The other quantities are unchecked. No measured shift was compared for Lu. No measured shift was compared for Pa.", "limits": "There is no silicon channel, gate metal or fixed charge, and the layer was put at the interface by hand. The potentials have no explicit long-range electrostatics. PET-MAD's energies favour large dipoles more than r²SCAN's do, so it probably exaggerates differences between layers. The slab's free faces can set its gap. The melt's height is fixed by an assumed volume for each oxide, which the added thickness mostly repeats.", "note": "This is one small glass. Its step scatters from glass to glass by 0.6 to 1.2 V, depending on the layer, so only the mean of many is a prediction. A state's shares are as the DFT code divides it among the atoms, and another division would give other shares.", "zero_of_the_shifts": "The blank only adds HfO₂ to HfO₂, which should shift nothing, yet its vacuum step lies 0.26 ± 0.05 V from that of the stack with no layer, for an unknown cause. So the zero of these shifts is unsure by about that much, and those from the blank were mostly more negative than the measured ones.", "threshold_shift_of_all_cells_V": {"mean": 0.011, "standard_error": 0.061, "cells": 128, "mean_from_the_stack_with_no_layer": 0.276}, "r2SCAN": {"vacuum_step_hafnia_less_silica_eV": -1.396, "slab_gap_eV": 3.334, "highest_filled_state_shares": {"O": 0.8, "Si": 0.0, "Hf": 0.01, "Lu": 0.02, "Pa": 0.17}, "lowest_empty_state_shares": {"O": 0.09, "Si": 0.0, "Hf": 0.0, "Lu": 0.0, "Pa": 0.9}, "threshold_shift_V": -0.607, "largest_force_left_eV_per_angstrom": 0.086, "dopants": {"Lu": {"effective_coordination_number": 5.18, "oxygen_bond_angstrom": 2.191, "share_of_its_oxygens_on_Si": 0.59, "share_of_its_oxygens_on_Hf": 0.29}, "Pa": {"effective_coordination_number": 5.13, "oxygen_bond_angstrom": 2.162, "share_of_its_oxygens_on_Si": 0.36, "share_of_its_oxygens_on_Hf": 0.41}}, "Si_O_Si_bridges": 40, "oxygens_on_one_Si": 16, "O_O_bonds": 0}, "structure_from_the_learned_potentials": {"cell_angstrom": [10.5, 10.5, 30.0], "elements": "O O Si O Si Si Si O O O O Si O O O O O O O Si O Si O Si O Si Si O O Si O Si O O O O O Si O O Si O Si Si O O Si O O O O Si Si O O O Si O Si O O O O O O O O Si O Si Si O Hf O O Hf O Hf O O Hf O Hf O O O O O Hf Hf O O Hf O O O O Hf O O Hf O O O O O O O Hf Hf O O O O Hf O Hf O Hf Hf O O Hf Hf Hf O O Hf O O Hf O Hf O O O O Hf O Hf O O O O O O O O Lu O O O Pa Pa O Pa O O Lu O Pa Lu O Lu O O O O", "tags": "011100011011011010010101011011011011110001000101111110110001100010011101221111111222212112211211212112111122122121222221122211212222211122112121111111111111111111111111", "positions_angstrom": [[1.367, 3.552, 9.195], [0.289, 2.25, 14.161], [6.802, 5.035, 9.721], [3.212, 6.2, 15.279], [2.68, 0.043, 7.4], [1.785, 3.06, 7.698], [7.221, 2.867, 6.084], [3.692, 9.218, 15.2], [9.197, 0.533, 10.332], [1.906, 1.447, 7.632], [7.314, 10.095, 11.954], [2.657, 4.753, 14.774], [5.672, 4.278, 8.787], [5.508, 7.192, 12.777], [6.469, 8.056, 14.911], [3.459, 10.0, 8.746], [5.224, 0.109, 13.42], [0.466, 3.497, 6.773], [2.461, 7.602, 8.725], [1.072, 9.454, 13.348], [6.526, 1.433, 5.682], [6.897, 7.109, 13.651], [8.234, 2.994, 7.436], [7.624, 0.186, 10.455], [9.153, 5.465, 6.706], [4.806, 6.767, 11.403], [1.398, 2.789, 10.649], [6.089, 9.77, 6.916], [1.198, 1.197, 10.443], [6.833, 0.448, 13.299], [8.081, 5.749, 9.024], [0.177, 10.437, 10.557], [0.106, 10.033, 14.563], [5.876, 3.805, 6.296], [8.294, 7.298, 12.944], [1.18, 7.895, 13.655], [3.75, 5.546, 11.6], [3.867, 4.019, 12.143], [10.291, 7.312, 8.019], [7.688, 7.738, 7.494], [4.943, 3.433, 7.607], [2.497, 10.219, 13.143], [8.811, 6.591, 7.827], [9.366, 3.856, 6.553], [3.839, 0.305, 6.252], [3.966, 8.054, 10.832], [5.399, 0.698, 6.649], [2.779, 3.087, 11.417], [7.458, 3.998, 10.801], [0.236, 9.737, 11.993], [7.596, 4.836, 17.35], [0.195, 3.572, 13.283], [6.687, 2.728, 11.459], [5.242, 8.067, 8.706], [5.998, 6.218, 10.466], [9.604, 6.31, 15.491], [3.756, 8.474, 9.278], [8.5, 3.417, 5.164], [6.584, 8.789, 8.084], [7.162, 2.033, 12.863], [0.293, 3.384, 11.67], [1.533, 9.385, 7.103], [3.312, 3.668, 7.397], [7.314, 9.8, 9.133], [4.727, 0.248, 17.325], [0.505, 9.265, 9.496], [5.182, 1.82, 7.839], [6.187, 4.052, 17.602], [6.739, 1.545, 10.351], [3.768, 10.426, 14.123], [1.046, 8.33, 8.282], [1.437, 1.134, 17.213], [8.272, 9.769, 23.302], [4.774, 0.704, 24.829], [8.29, 6.949, 20.991], [1.258, 0.378, 19.219], [1.319, 1.709, 20.769], [4.659, 5.566, 19.589], [8.313, 9.49, 21.087], [6.532, 9.35, 19.126], [10.072, 2.856, 20.661], [10.02, 5.637, 23.02], [1.268, 4.518, 23.306], [3.022, 0.381, 23.017], [3.02, 5.628, 23.011], [10.142, 9.352, 19.097], [10.022, 0.386, 23.009], [2.937, 9.446, 19.037], [1.257, 5.542, 19.274], [6.522, 7.104, 24.402], [1.27, 0.703, 24.83], [4.699, 7.023, 21.019], [4.881, 0.224, 19.424], [1.268, 3.145, 24.78], [3.103, 6.81, 19.084], [1.187, 6.551, 17.434], [4.767, 3.146, 24.784], [8.23, 5.462, 19.511], [3.02, 3.102, 22.824], [9.358, 4.441, 13.465], [6.563, 2.663, 20.798], [8.269, 5.957, 24.836], [9.776, 6.744, 19.066], [1.279, 4.229, 21.16], [4.731, 9.5, 21.098], [1.281, 9.507, 21.121], [10.021, 8.36, 22.823], [6.521, 8.358, 22.819], [6.519, 8.048, 20.7], [10.022, 7.107, 24.408], [4.771, 5.955, 24.825], [8.34, 1.686, 20.954], [10.022, 3.11, 22.822], [9.981, 1.433, 19.096], [3.022, 7.102, 24.399], [3.021, 8.354, 22.815], [10.023, 1.853, 24.404], [6.523, 0.385, 23.012], [6.522, 1.851, 24.407], [3.022, 2.9, 20.72], [1.1, 9.084, 16.769], [8.272, 0.703, 24.83], [1.271, 9.768, 23.301], [3.022, 1.851, 24.408], [10.013, 8.122, 20.726], [4.704, 4.263, 21.181], [8.271, 8.398, 24.775], [2.971, 8.178, 20.693], [4.77, 8.396, 24.773], [8.273, 3.145, 24.777], [4.771, 4.514, 23.305], [6.522, 5.633, 23.014], [8.272, 4.52, 23.307], [1.289, 4.765, 13.823], [6.598, 1.331, 19.19], [1.227, 6.948, 20.75], [1.274, 8.397, 24.774], [4.773, 9.768, 23.301], [4.781, 1.698, 20.947], [8.319, 0.223, 19.38], [1.273, 5.956, 24.831], [7.912, 7.84, 17.154], [6.516, 3.106, 22.826], [8.214, 4.216, 21.115], [3.769, 4.101, 13.761], [6.329, 3.935, 19.234], [3.506, 1.327, 14.907], [7.558, 0.208, 14.723], [5.273, 6.382, 15.754], [2.932, 4.242, 19.175], [8.994, 2.717, 16.227], [5.23, 3.312, 11.752], [9.851, 7.813, 17.079], [2.914, 8.186, 16.956], [2.489, 3.776, 16.049], [3.48, 2.03, 16.834], [8.531, 10.425, 17.25], [6.48, 6.498, 19.348], [8.381, 4.567, 15.343], [3.187, 1.534, 19.077], [9.871, 1.037, 15.793], [6.61, 9.527, 16.488], [4.905, 7.915, 17.184], [10.142, 6.539, 13.49], [10.05, 4.274, 19.203], [5.665, 2.829, 16.736], [6.76, 5.602, 14.407], [4.994, 5.17, 17.5]]}, "structure_after_r2SCAN": {"cell_angstrom": [10.5, 10.5, 30.0], "elements": "O O Si O Si Si Si O O O O Si O O O O O O O Si O Si O Si O Si Si O O Si O Si O O O O O Si O O Si O Si Si O O Si O O O O Si Si O O O Si O Si O O O O O O O O Si O Si Si O Hf O O Hf O Hf O O Hf O Hf O O O O O Hf Hf O O Hf O O O O Hf O O Hf O O O O O O O Hf Hf O O O O Hf O Hf O Hf Hf O O Hf Hf Hf O O Hf O O Hf O Hf O O O O Hf O Hf O O O O O O O O Lu O O O Pa Pa O Pa O O Lu O Pa Lu O Lu O O O O", "tags": "011100011011011010010101011011011011110001000101111110110001100010011101221111111222212112211211212112111122122121222221122211212222211122112121111111111111111111111111", "positions_angstrom": [[1.367, 3.552, 9.195], [0.1, 2.083, 13.93], [6.786, 5.05, 9.729], [2.827, 6.19, 15.221], [2.68, 0.043, 7.4], [1.785, 3.06, 7.698], [7.221, 2.867, 6.084], [3.569, 9.014, 15.063], [9.165, 0.624, 10.211], [1.906, 1.447, 7.632], [7.3, 10.111, 11.88], [2.429, 4.711, 14.689], [5.672, 4.278, 8.787], [5.362, 7.045, 12.839], [6.43, 8.033, 14.834], [3.459, 10.0, 8.746], [5.188, -0.023, 13.4], [0.466, 3.497, 6.773], [2.461, 7.602, 8.725], [0.994, 9.379, 13.183], [6.526, 1.433, 5.682], [6.842, 7.053, 13.606], [8.234, 2.994, 7.436], [7.605, 0.24, 10.401], [9.153, 5.465, 6.706], [4.74, 6.734, 11.379], [1.311, 2.783, 10.63], [6.089, 9.77, 6.916], [1.192, 1.198, 10.371], [6.77, 0.409, 13.227], [8.081, 5.749, 9.024], [0.122, 10.488, 10.484], [0.128, 9.857, 14.524], [5.876, 3.805, 6.296], [8.164, 7.245, 12.781], [1.059, 7.789, 13.207], [3.659, 5.527, 11.475], [3.762, 4.039, 12.115], [10.291, 7.312, 8.019], [7.688, 7.738, 7.494], [4.943, 3.433, 7.607], [2.468, 10.06, 12.966], [8.811, 6.591, 7.827], [9.366, 3.856, 6.553], [3.839, 0.305, 6.252], [3.966, 8.067, 10.835], [5.399, 0.698, 6.649], [2.609, 3.097, 11.527], [7.383, 4.008, 10.834], [0.073, 9.901, 11.965], [7.454, 4.613, 17.366], [-0.009, 3.468, 13.154], [6.575, 2.731, 11.436], [5.242, 8.067, 8.706], [5.979, 6.233, 10.477], [9.53, 6.401, 15.345], [3.756, 8.474, 9.278], [8.5, 3.417, 5.164], [6.584, 8.789, 8.084], [7.0, 2.012, 12.836], [0.093, 3.348, 11.534], [1.533, 9.385, 7.103], [3.312, 3.668, 7.397], [7.314, 9.8, 9.133], [4.52, 0.149, 17.204], [0.505, 9.265, 9.496], [5.182, 1.82, 7.839], [5.937, 3.997, 17.424], [6.677, 1.57, 10.307], [3.69, 10.25, 14.02], [1.046, 8.33, 8.282], [1.242, 1.139, 17.063], [8.048, 9.766, 23.152], [4.55, 0.702, 24.68], [8.096, 6.948, 20.848], [1.047, 0.357, 19.012], [1.12, 1.703, 20.559], [4.458, 5.532, 19.412], [8.082, 9.484, 20.948], [6.316, 9.292, 18.958], [9.865, 2.833, 20.494], [9.795, 5.634, 22.871], [1.044, 4.515, 23.156], [2.798, 0.378, 22.868], [2.796, 5.625, 22.862], [9.92, 9.334, 19.009], [9.798, 0.383, 22.86], [2.767, 9.43, 18.931], [1.06, 5.537, 19.157], [6.298, 7.101, 24.253], [1.046, 0.7, 24.681], [4.492, 6.994, 20.861], [4.668, 0.209, 19.308], [1.043, 3.142, 24.631], [2.908, 6.815, 18.933], [1.009, 6.6, 17.326], [4.543, 3.144, 24.635], [8.078, 5.486, 19.33], [2.796, 3.1, 22.674], [9.177, 4.348, 13.426], [6.339, 2.662, 20.636], [8.045, 5.954, 24.687], [9.65, 6.733, 18.963], [1.067, 4.219, 21.009], [4.539, 9.483, 20.963], [1.074, 9.494, 20.988], [9.796, 8.357, 22.674], [6.297, 8.355, 22.67], [6.311, 8.002, 20.561], [9.798, 7.104, 24.259], [4.547, 5.952, 24.676], [8.137, 1.684, 20.802], [9.798, 3.107, 22.673], [9.763, 1.404, 18.936], [2.798, 7.099, 24.249], [2.797, 8.351, 22.666], [9.798, 1.85, 24.254], [6.299, 0.382, 22.863], [6.298, 1.848, 24.258], [2.824, 2.9, 20.559], [0.952, 9.116, 16.874], [8.048, 0.7, 24.68], [1.047, 9.765, 23.152], [2.797, 1.848, 24.259], [9.826, 8.103, 20.616], [4.459, 4.277, 21.051], [8.046, 8.396, 24.626], [2.772, 8.161, 20.576], [4.546, 8.393, 24.624], [8.049, 3.142, 24.628], [4.546, 4.511, 23.156], [6.298, 5.63, 22.864], [8.047, 4.517, 23.158], [1.12, 4.634, 13.675], [6.402, 1.287, 19.062], [1.052, 6.933, 20.646], [1.049, 8.394, 24.625], [4.548, 9.765, 23.152], [4.562, 1.683, 20.817], [8.13, 0.197, 19.26], [1.049, 5.953, 24.682], [7.762, 7.609, 17.189], [6.292, 3.103, 22.677], [7.956, 4.213, 20.895], [3.699, 4.24, 13.739], [5.811, 3.823, 19.047], [3.351, 1.15, 14.789], [7.597, 0.164, 14.59], [4.949, 6.384, 15.388], [2.727, 4.247, 19.017], [8.855, 2.623, 15.982], [5.099, 3.295, 11.696], [9.678, 7.882, 17.005], [2.739, 8.114, 16.944], [2.27, 3.675, 15.904], [3.284, 1.936, 16.682], [8.387, 10.229, 17.111], [6.284, 6.42, 19.242], [8.334, 4.62, 15.378], [3.017, 1.528, 18.898], [9.66, 0.922, 15.556], [6.399, 9.326, 16.556], [4.734, 7.794, 17.03], [10.017, 6.446, 13.299], [9.884, 4.255, 19.043], [5.415, 2.764, 16.561], [6.709, 5.575, 14.4], [4.858, 5.195, 17.205]]}, "run_times": ["melt and quench of 2 cells with the learned potential PET-MAD, 64 runs (168 atoms): 2,762 to 5,632 s each on 4 vCPUs (AMD EPYC, Intel Xeon).", "r²SCAN relaxation, 128 runs (168 atoms): 359 to 2,607 s each on 16 vCPUs (AMD EPYC, Intel Xeon).", "HSE06 single point, 4 runs (168 atoms): 468 to 1,078 s each on 16 vCPUs (AMD EPYC, Intel Xeon)."]}